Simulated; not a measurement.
{"formula": "NaH", "space_group": "Pm-3m", "property": "elastic stiffness", "method": {"name": "r²SCAN, from the stresses under strains of about 1% with the atoms relaxed, at 0 K", "program": "dft", "known_error": "In our tests of r²SCAN on semiconductors and insulators without moments, the bulk modulus was typically 6% from the measured one (167 crystals), and the shear modulus 4%, mostly too high (57)."}, "notes": ["The constants are the independent ones, in Voigt's notation.", "The remaining notes are on the crystal's structure and ground state.", "The gap in r²SCAN is typically 20 to 30% too narrow, by our tests."], "values": {"bulk_modulus_GPa": null, "shear_modulus_GPa": null, "young_modulus_GPa": null, "poisson_ratio": null, "elastically_stable": false, "elastic_constants_GPa": {"C11": 106, "C12": -15.0, "C44": -4.1}, "density_g_per_cm3": 1.58}, "measured": ["Measured on NaH (Fm-3m): density 1.36 g/cm³ (298 K).", "Measured on NaH (Fm-3m): density 1.39 g/cm³ (relative density).", "Measured on NaH (rock-salt, Fm-3m): density 1.396 g/cm³."], "structure": {"cell": {"a": 2.933}, "sites": [["Na", "1a", 0, 0, 0], ["H", "1b", 0.5, 0.5, 0.5]], "relaxed_in": "r²SCAN", "starting_structure": "a calculated one from the Open Quantum Materials Database"}, "ground_state": {"method": "r²SCAN", "program": "dft", "energy_above_hull_meV_per_atom": 156, "magnetic_order": "none"}, "notes_on_the_results": {"notes": ["The crystal is mechanically unstable, and has no moduli: the strain ε₆ lowers its energy.", "The remaining notes are on the crystal's structure and ground state.", "The crystal lies 156 meV per atom above another structure of this formula, a measured one (COD 9008680) in space group Fm-3m."]}, "run_times": {"this_property": ["r²SCAN relaxation in a fixed cell for the elastic constants, 2 runs (2 atoms, 686 k-points, 1 step): 5 s each on 4 vCPUs (Intel Xeon)."]}}